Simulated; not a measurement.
{"formula": "Y4AuInO", "space_group": "Cmcm", "property": "Bader charges", "method": {"name": "r²SCAN, with Bader's analysis of the density", "program": "our DFT code", "known_error": "In our tests on over 100 crystals, our DFT code's and VASP's mean charges of an element differed by 0.01 e in the median, and by about 0.3 e at most, in perchlorates, where our DFT code's match a calculation with all the electrons."}, "notes": ["Sites are numbered by element in the order of the structure's list, and are given only where an element's atoms differ by 0.05 e or more.", "A Bader charge is not an oxidation state: in a salt it's usually smaller, and in an alloy it also counts how the atoms share the space.", "Our own script averages the atoms' charges, and gives any maximum of the density on a bond between two like atoms of a non-metal or metalloid to those atoms.", "Electrons between the atoms, as in an electride, count as an atom's unless the density has a maximum there.", "The values leave out spin–orbit coupling."], "structure": {"cell": {"a": 6.633, "b": 15.203, "c": 6.645}, "sites": [["Y", "4c", 0, 0.0621, 0.25], ["Y", "4c", 0, 0.4179, 0.25], ["Y", "8d", 0.25, 0.25, 0], ["Au", "4c", 0, 0.8774, 0.25], ["In", "4c", 0, 0.6159, 0.25], ["O", "4c", 0, 0.2579, 0.25]], "relaxed_in": "r²SCAN", "starting_structure": "a calculated one from the Alexandria database"}, "values": {"mean_charges_e": {"Y": 1.61, "Au": -2.6, "In": -2.28, "O": -1.55}, "charges_of_unlike_sites_e": {"Y1": 1.59, "Y2": 1.65, "Y3": 1.59}, "mean_basin_volumes_Å3": {"Y": 17.4, "Au": 41.5, "In": 43.0, "O": 13.5}}, "ground_state": {"method": "r²SCAN", "program": "our DFT code", "energy_above_hull_meV_per_atom": 83, "magnetic_order": "none"}, "run_times": {"this_property": ["Our DFT code, r²SCAN single point with Bader charges (14 atoms, 288 k-points): 15 s on 16 vCPUs (AMD EPYC)."]}}